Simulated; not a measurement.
{"formula": "Ba2Ru2P2N", "space_group": "C2/m", "property": "Mössbauer parameters", "of": {"nucleus": "99Ru"}, "method": {"name": "r²SCAN", "program": "dft", "known_error": "In our tests its isomer shifts missed 11 measured ones by 0.06 mm/s on average, of a range of 1.9."}, "notes": ["The parameters are for atoms at rest. Velocities are for the γ ray of 89.4 keV. The coupling is eQVzz, for the excited level's tabulated quadrupole moment Q of +231 mb (Stone, IAEA, INDC(NDS)-0833, 2021).", "The isomer shift is against Ru metal, from the density at the nucleus by a straight line that is fitted to the measured shifts of 11 sites. Four of those are complex ions, which we calculated in salts of our own choice. We haven't compared this nucleus's calculated couplings with measured ones."], "structure": {"cell": {"a": 11.544, "b": 3.962, "c": 7.48, "beta": 122.98}, "sites": [["Ba", "4i", 0.4368, 0, 0.677], ["Ru", "4i", 0.1833, 0, 0.0596], ["P", "4i", 0.2015, 0, 0.765], ["N", "2a", 0, 0, 0]], "relaxed_in": "r²SCAN", "starting_structure": "a calculated one from the Alexandria database"}, "values": {"sites": {"Ru": {"isomer_shift_mm_per_s": -0.25, "quadrupole_coupling_mm_per_s": -0.17, "Vzz_1e21_V_per_m2": -2.25, "asymmetry": 0.54, "Vzz_axis": "along c"}}}, "ground_state": {"method": "r²SCAN", "program": "dft", "energy_above_hull_meV_per_atom": 88, "magnetic_order": "none"}, "notes_on_the_results": {"notes": ["By Löwdin's projections, Ru's d orbitals hold 7.23 electrons, and dxy + dx²−y² − (dxz + dyz)/2 − dz² is −0.15, with z along the axis of Vzz. These counts move charge from anions to cations, so they compare only between sites with like neighbours, and to about 0.03 electron. A positive imbalance makes Vzz more positive, but uneven p orbitals, which aren't counted, often outweigh it."]}, "run_times": {"this_property": ["r²SCAN single point with electric field gradients, 2 runs (7 atoms): 22 s (3,267 k-points) and 29 s (1,536 k-points) on 16 vCPUs.", "r²SCAN single point (7 atoms, 675 k-points): 11 s on 16 vCPUs (Intel Xeon).", "Together these used 17 vCPU-minutes."]}}